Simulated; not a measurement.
{"material": "TiAl₃ on 6H-SiC(0001)", "family": "contacts to silicon carbide", "design": {"semiconductor": "6H-SiC", "face": "(0001)", "contact": "TiAl3"}, "name": "TiAl₃ on 6H-SiC(0001)", "semiconductor": "6H-SiC", "semiconductor_face": "(0001)", "contact": "TiAl3", "contact_structure": "D0₂₂", "contact_space_group": "I4/mmm", "spin": "none, so any magnetic order is left out", "terminating_element": null, "segregated_element": null, "method": "Periodic cells of alternating semiconductor and contact, each with two interfaces and its own orientation of the contact, which takes the strain. The learned potential PET-MAD chose each cell's endings and arrangement. Our DFT code then relaxed all but the semiconductor's middle in r²SCAN (PAW, 480 eV). A barrier joins r²SCAN's Fermi level to the bulk's HSE06 band edges through the electrostatic potential in that middle, with spin–orbit coupling in the valence edge. It is the named face's, and the interface energy is the mean of that face's and the opposite one's. The interface energy is against the bulk semiconductor and the strained contact, whose strain energy is the learned potential's, at the chemical potentials given, which are in the middle of any range that is left free, and against the pure element for any added atoms. That with no reservoir has each cell at the potentials that favour it least, of those that the two crystals allow. A relaxation has settled once its forces are under 0.12 eV/Å and the next step promises under 0.03 eV, or once they are under 0.35 eV/Å and two steps have gained under 0.03 eV.", "check_against_measurements": {"summary": "This method failed its comparison with measurements on such contacts. Against 8 published barriers of cleanly laid or reacted contacts on bare 6H-SiC, it was 0.39 eV off (root mean square), and 0.18 eV too high on average. Seven more, on oxygen-covered 3C-SiC, were 0.71 eV too low. Over all 15, the difference between two contacts was 0.51 eV off, which is worse than the 0.41 eV of predicting none, and had the right sign in only 12 of 23 pairs that differ by 0.2 eV or more. Most compounds, and interface energies, are unchecked. The calculated gaps are 0.11 to 0.14 eV under the measured ones in Hara's thesis (Kyoto University). So these values are this method's, and aren't known to be a real contact's.", "properties": {}}, "notes": ["with one cell, the barrier is that of the arrangement found, and another search could give a different one", "on this polar face the barrier is rough, as the potential's slope in the semiconductor's middle is followed in a straight line to the face", "every interface is clean and at 0 K; the search lets the outer 3 to 4 Å of each crystal mix, which for a reactive metal can take up most or all of the contact, as that may be only 11 Å thick", "the search is short and can miss the lowest arrangement, and the barriers have no image lowering or band bending", "the k-mesh is shifted to leave out the zone's centre, so states at a band's very edge aren't sampled; a negative barrier means that the Fermi level lies in the band, and its size is rough", "VASP supplied the band edges' small steps from the k-mesh to the true extrema, and the spin–orbit shift", "the search could add or remove outer atoms, so the element that meets the contact needn't be the one that usually ends this face"], "electron_barrier_eV": 1.28, "hole_barrier_eV": 1.63, "hse06_band_gap_eV": 2.91, "interface_energy_J_per_m2": 1.56, "interface_energy_with_no_reservoir_J_per_m2": 1.85, "values_are": "means over the cells", "cells_without_a_result": 0, "barrier_standard_error_eV": 0.27, "barrier_standard_error_is": "from the 0.27 eV by which such a contact's cells usually scatter", "chemical_potentials_against_the_elements_eV": {"Si": -0.36, "C": -0.36, "Ti": -0.87, "Al": -0.29}, "cells": [{"contact_face": "(001)", "contact_strains_percent": [2.4, -1.5], "area_angstrom2": 73.8, "formula": "C81Al53Si82Ti15", "electron_barrier_eV": 1.28, "hole_barrier_eV": 1.63, "interface_energy_J_per_m2": 1.56, "rough_electron_barrier_at_the_opposite_face_eV": 2.08, "k_mesh": [6, 2, 1], "largest_force_eV_per_angstrom": 0.089, "relaxation_settled": true, "thickest_mixed_layer_angstrom": 0.1, "contact_atoms": 68, "contact_atoms_over_3.6_angstrom_from_the_semiconductors": 46, "structure_from_the_learned_potential": {"lattice_angstrom": [[0.0, 5.329, 0.0], [-13.845, -2.664, 0.0], [3.04, 0.808, 37.87]], "species": ["Ti", "Ti", "Al", "Al", "Al", "Al", "Al", "Ti", "Ti", "Ti", "Al", "Al", "Al", "Al", "Al", "Al", "Al", "Al", "Al", "C", "C", "C", "C", "C", "C", "C", "C", "C", "Si", "Si", "Si", "Si", "Si", "Si", "Si", "Si", "Si", "C", "C", "C", "C", "C", "C", "C", "C", "C", "Si", "Si", "Si", "Si", "Si", "Si", "Si", "Si", "Si", "C", "C", "C", "C", "C", "C", "C", "C", "C", "Si", "Si", "Si", "Si", "Si", "Si", "Si", "Si", "Si", "C", "C", "C", "C", "C", "C", "C", "C", "C", "Si", "Si", "Si", "Si", "Si", "Si", "Si", "Si", "Si", "C", "C", "C", "C", "C", "C", "C", "C", "C", "Si", "Si", "Si", "Si", "Si", "Si", "Si", "Si", "Si", "C", "C", "C", "C", "C", "C", "C", "C", "C", "Si", "Si", "Si", "Si", "Si", "Si", "Si", "Si", "Si", "C", "C", "C", "C", "C", "C", "C", "C", "C", "Si", "Si", "Si", "Si", "Si", "Si", "Si", "Si", "Si", "C", "C", "C", "C", "C", "C", "C", "C", "C", "Si", "Si", "Si", "Si", "Si", "Si", "Si", "Si", "Si", "C", "C", "C", "C", "C", "C", "C", "C", "C", "Si", "Si", "Si", "Si", "Si", "Si", "Si", "Si", "Si", "Al", "Al", "Al", "Al", "Al", "Al", "Al", "Al", "Al", "Si", "Ti", "Ti", "Ti", "Al", "Al", "Al", "Al", "Ti", "Al", "Ti", "Al", "Al", "Al", "Al", "Al", "Al", "Al", "Al", "Al", "Al", "Ti", "Ti", "Ti", "Ti", "Ti", "Al", "Al", "Al", "Al", "Al", "Al", "Al", "Al", "Al", "Al", "Al", "Al", "Al", "Al", "Al"], "cartesian_positions_angstrom": [[-3.236, 2.091, -14.482], [-6.013, -0.347, -14.482], [-5.973, 2.288, -14.503], [-3.278, -0.545, -14.492], [-0.491, 2.2, -14.446], [-8.76, -0.468, -14.446], [-11.542, 2.194, -14.42], [-8.745, 2.183, -14.419], [-0.493, 4.879, -14.413], [-11.547, -0.47, -14.386], [-4.624, 0.885, -12.43], [-1.716, 0.817, -12.392], [-7.537, 0.916, -12.395], [-10.448, 0.835, -12.352], [-12.634, -1.786, -12.35], [-9.674, -1.844, -12.336], [-13.421, 0.894, -12.332], [-6.492, 3.646, -12.327], [-2.7, 3.413, -12.325], [-4.616, 0.89, -10.406], [-3.047, 3.553, -10.381], [-6.18, 3.545, -10.378], [-1.542, 0.887, -10.375], [-7.691, 0.887, -10.375], [-9.269, -1.769, -10.366], [-13.81, 0.879, -10.358], [-10.748, 0.895, -10.356], [-12.33, -1.782, -10.353], [-4.613, 4.437, -9.825], [-6.155, 1.77, -9.785], [-3.078, 1.769, -9.782], [-1.514, 4.443, -9.777], [-7.721, -0.883, -9.777], [-9.223, 1.783, -9.767], [-0.012, 1.775, -9.763], [-10.794, -0.88, -9.762], [-12.286, 1.78, -9.756], [-4.617, 4.437, -7.902], [-3.081, 1.775, -7.878], [-6.152, 1.775, -7.878], [-1.531, 4.44, -7.871], [-7.699, -0.888, -7.872], [-9.225, 1.778, -7.864], [-10.779, -0.886, -7.86], [-0.007, 1.775, -7.859], [-12.302, 1.776, -7.855], [-3.08, -0.004, -7.257], [-6.153, -0.002, -7.256], [-4.617, 2.665, -7.253], [-1.544, 2.663, -7.243], [-7.689, 2.664, -7.244], [-9.235, 0.0, -7.24], [-13.844, -2.665, -7.236], [-10.765, 2.665, -7.235], [-12.313, 0.0, -7.233], [-12.309, 0.0, -5.336], [-9.231, 0.0, -5.341], [-10.768, 2.665, -5.337], [-6.152, -0.0, -5.351], [-7.691, 2.665, -5.344], [-3.08, -0.001, -5.352], [-4.616, 2.666, -5.35], [-0.003, 0.0, -5.338], [-1.543, 2.664, -5.343], [-0.003, 1.777, -4.722], [-10.769, -0.888, -4.722], [-12.308, 1.777, -4.722], [-7.69, -0.888, -4.726], [-9.229, 1.777, -4.723], [-4.616, 4.44, -4.727], [-6.152, 1.776, -4.727], [-1.542, 4.44, -4.725], [-3.08, 1.775, -4.727], [0.0, 1.776, -2.831], [-10.768, -0.888, -2.831], [-12.307, 1.776, -2.831], [-7.692, -0.888, -2.831], [-9.23, 1.776, -2.831], [-4.615, 4.441, -2.831], [-6.153, 1.776, -2.831], [-1.538, 4.441, -2.831], [-3.077, 1.776, -2.831], [-1.538, 0.888, -2.204], [-12.307, -1.776, -2.204], [0.0, 3.553, -2.204], [-9.23, -1.776, -2.204], [-10.768, 0.888, -2.204], [-6.153, 3.553, -2.204], [-7.692, 0.888, -2.204], [-3.077, 3.553, -2.204], [-4.615, 0.888, -2.204], [-1.538, 0.888, -0.317], [-12.307, -1.776, -0.317], [0.0, 3.553, -0.317], [-9.23, -1.776, -0.317], [-10.768, 0.888, -0.317], [-6.153, 3.553, -0.317], [-7.692, 0.888, -0.317], [-3.077, 3.553, -0.317], [-4.615, 0.888, -0.317], [-12.307, 0.0, 0.314], [-9.23, 0.0, 0.314], [-10.768, 2.664, 0.314], [-6.153, 0.0, 0.314], [-7.692, 2.664, 0.314], [-3.077, 0.0, 0.314], [-4.615, 2.664, 0.314], [0.0, 0.0, 0.314], [-1.538, 2.664, 0.314], [-12.307, 0.0, 2.206], [-9.23, 0.0, 2.206], [-10.768, 2.664, 2.206], [-6.153, 0.0, 2.206], [-7.692, 2.664, 2.206], [-3.077, 0.0, 2.206], [-4.615, 2.664, 2.206], [0.0, 0.0, 2.206], [-1.538, 2.664, 2.206], [-1.538, 0.888, 2.831], [-12.307, -1.776, 2.831], [0.0, 3.553, 2.831], [-9.23, -1.776, 2.831], [-10.768, 0.888, 2.831], [-6.153, 3.553, 2.831], [-7.692, 0.888, 2.831], [-3.077, 3.553, 2.831], [-4.615, 0.888, 2.831], [-1.539, 0.886, 4.724], [-12.308, -1.775, 4.722], [-0.002, 3.551, 4.722], [-9.23, -1.775, 4.718], [-10.77, 0.89, 4.719], [-6.151, 3.555, 4.72], [-7.692, 0.891, 4.719], [-3.076, 3.55, 4.722], [-4.613, 0.889, 4.723], [-0.002, 1.776, 5.35], [-10.768, -0.887, 5.344], [-12.309, 1.776, 5.346], [-7.692, -0.887, 5.343], [-9.232, 1.778, 5.344], [-4.612, 4.44, 5.348], [-6.153, 1.778, 5.344], [-1.54, 4.438, 5.35], [-3.076, 1.776, 5.354], [-7.69, -0.885, 7.23], [-6.154, 1.78, 7.234], [-10.768, -0.886, 7.234], [-9.236, 1.779, 7.234], [-12.314, 1.779, 7.237], [-4.608, 4.442, 7.241], [-1.542, 4.438, 7.244], [-13.849, -0.888, 7.246], [-3.075, 1.777, 7.253], [-6.15, 0.002, 7.857], [-7.696, 2.666, 7.859], [-12.305, 0.0, 7.864], [-10.775, 2.668, 7.863], [-9.227, 0.003, 7.863], [-0.007, 5.328, 7.87], [-4.619, 2.665, 7.873], [-3.072, 0.001, 7.879], [-1.538, 2.667, 7.884], [-6.142, -0.003, 9.743], [-12.298, -0.005, 9.758], [-7.708, 2.662, 9.751], [-0.018, 5.318, 9.768], [-10.79, 2.667, 9.763], [-9.215, 0.0, 9.763], [-4.628, 2.661, 9.779], [-3.067, -0.004, 9.794], [-1.534, 2.666, 9.802], [-12.322, 1.767, 10.399], [-4.62, 4.444, 10.404], [-7.674, -0.898, 10.398], [-9.246, 1.778, 10.4], [-6.176, 1.752, 10.408], [-10.757, -0.888, 10.408], [-13.829, -0.918, 10.418], [-3.084, 1.771, 10.433], [-1.537, 4.44, 10.44], [-1.618, 1.684, 12.807], [-4.322, 1.663, 12.841], [-12.719, -0.985, 12.843], [-7.03, 1.675, 12.871], [-9.985, -0.994, 12.867], [-9.799, 1.674, 12.877], [-12.62, 1.683, 12.883], [-4.344, 4.336, 12.884], [-7.204, -0.988, 12.886], [-1.575, 4.361, 12.903], [-0.243, 3.032, 14.83], [-2.932, 0.326, 14.853], [-5.717, 3.016, 14.871], [-5.723, 0.347, 14.899], [-0.192, 0.366, 14.903], [-11.291, 0.337, 14.904], [-8.505, 3.006, 14.91], [-11.279, 3.0, 14.881], [-2.979, 2.989, 14.928], [-8.51, 0.342, 14.885], [-4.349, 4.34, 17.035], [-1.579, 1.674, 17.03], [-9.885, -1.004, 17.045], [-7.122, 1.687, 17.04], [-12.662, 1.681, 17.029], [-4.352, 1.672, 17.035], [-1.582, 4.34, 17.025], [-9.893, 1.659, 17.045], [-7.118, -0.976, 17.041], [-12.658, -0.983, 17.03], [-8.503, 3.006, 19.179], [-5.738, 0.351, 19.165], [-0.194, 0.334, 19.146], [-11.273, 0.336, 19.165], [-2.968, 3.021, 19.146], [-5.74, 3.016, 19.176], [-2.97, 0.355, 19.166], [-11.272, 3.0, 19.178], [-8.507, 0.341, 19.186], [-0.197, 3.0, 19.162], [-7.118, -1.012, 21.324], [-4.352, 1.716, 21.287], [-12.655, -1.028, 21.289], [-9.889, 1.695, 21.325], [-1.581, 4.344, 21.271], [-7.119, 1.654, 21.321], [-4.353, 4.382, 21.297], [-12.656, 1.634, 21.3], [-9.888, -0.972, 21.323], [-1.58, 1.678, 21.262]]}, "structure_relaxed_in_r2scan": {"lattice_angstrom": [[0.0, 5.329, 0.0], [-13.845, -2.664, 0.0], [3.047, 0.817, 37.85]], "species": ["Ti", "Ti", "Al", "Al", "Al", "Al", "Al", "Ti", "Ti", "Ti", "Al", "Al", "Al", "Al", "Al", "Al", "Al", "Al", "Al", "C", "C", "C", "C", "C", "C", "C", "C", "C", "Si", "Si", "Si", "Si", "Si", "Si", "Si", "Si", "Si", "C", "C", "C", "C", "C", "C", "C", "C", "C", "Si", "Si", "Si", "Si", "Si", "Si", "Si", "Si", "Si", "C", "C", "C", "C", "C", "C", "C", "C", "C", "Si", "Si", "Si", "Si", "Si", "Si", "Si", "Si", "Si", "C", "C", "C", "C", "C", "C", "C", "C", "C", "Si", "Si", "Si", "Si", "Si", "Si", "Si", "Si", "Si", "C", "C", "C", "C", "C", "C", "C", "C", "C", "Si", "Si", "Si", "Si", "Si", "Si", "Si", "Si", "Si", "C", "C", "C", "C", "C", "C", "C", "C", "C", "Si", "Si", "Si", "Si", "Si", "Si", "Si", "Si", "Si", "C", "C", "C", "C", "C", "C", "C", "C", "C", "Si", "Si", "Si", "Si", "Si", "Si", "Si", "Si", "Si", "C", "C", "C", "C", "C", "C", "C", "C", "C", "Si", "Si", "Si", "Si", "Si", "Si", "Si", "Si", "Si", "C", "C", "C", "C", "C", "C", "C", "C", "C", "Si", "Si", "Si", "Si", "Si", "Si", "Si", "Si", "Si", "Al", "Al", "Al", "Al", "Al", "Al", "Al", "Al", "Al", "Si", "Ti", "Ti", "Ti", "Al", "Al", "Al", "Al", "Ti", "Al", "Ti", "Al", "Al", "Al", "Al", "Al", "Al", "Al", "Al", "Al", "Al", "Ti", "Ti", "Ti", "Ti", "Ti", "Al", "Al", "Al", "Al", "Al", "Al", "Al", "Al", "Al", "Al", "Al", "Al", "Al", "Al", "Al"], "cartesian_positions_angstrom": [[-3.242, 2.083, -14.453], [-6.013, -0.332, -14.447], [-5.994, 2.297, -14.497], [-3.271, -0.547, -14.497], [-0.488, 2.21, -14.43], [-8.764, -0.486, -14.434], [-11.556, 2.196, -14.405], [-8.773, 2.162, -14.417], [-0.503, 4.888, -14.402], [-11.544, -0.468, -14.383], [-4.623, 0.901, -12.383], [-1.698, 0.793, -12.362], [-7.543, 0.963, -12.367], [-10.467, 0.802, -12.337], [-12.625, -1.739, -12.333], [-9.65, -1.883, -12.318], [-13.431, 0.937, -12.316], [-6.414, 3.693, -12.286], [-2.733, 3.395, -12.298], [-4.615, 0.894, -10.396], [-3.053, 3.563, -10.373], [-6.173, 3.54, -10.362], [-1.546, 0.893, -10.375], [-7.687, 0.885, -10.379], [-9.261, -1.765, -10.373], [-13.815, 0.872, -10.367], [-10.75, 0.896, -10.365], [-12.328, -1.789, -10.363], [-4.612, 4.444, -9.799], [-6.153, 1.767, -9.767], [-3.079, 1.774, -9.769], [-1.514, 4.445, -9.769], [-7.716, -0.884, -9.768], [-9.222, 1.781, -9.762], [-0.008, 1.771, -9.757], [-10.79, -0.883, -9.76], [-12.29, 1.775, -9.753], [-4.614, 4.437, -7.892], [-3.079, 1.777, -7.875], [-6.153, 1.773, -7.874], [-1.529, 4.44, -7.874], [-7.699, -0.89, -7.874], [-9.225, 1.779, -7.868], [-10.778, -0.887, -7.866], [-0.005, 1.774, -7.864], [-12.301, 1.774, -7.862], [-3.076, -0.002, -7.252], [-6.153, -0.003, -7.25], [-4.616, 2.664, -7.248], [-1.54, 2.664, -7.242], [-7.689, 2.664, -7.241], [-9.234, 0.001, -7.242], [-13.842, -2.665, -7.237], [-10.766, 2.665, -7.238], [-12.312, -0.001, -7.234], [-12.309, -0.0, -5.34], [-9.231, 0.001, -5.345], [-10.767, 2.665, -5.342], [-6.153, -0.002, -5.35], [-7.69, 2.664, -5.344], [-3.077, -0.001, -5.351], [-4.616, 2.665, -5.349], [0.001, -0.001, -5.342], [-1.54, 2.664, -5.344], [-0.001, 1.776, -4.721], [-10.769, -0.888, -4.721], [-12.306, 1.776, -4.72], [-7.691, -0.889, -4.724], [-9.229, 1.777, -4.722], [-4.615, 4.44, -4.725], [-6.153, 1.775, -4.725], [-1.539, 4.44, -4.723], [-3.078, 1.776, -4.725], [0.0, 1.776, -2.831], [-10.768, -0.888, -2.831], [-12.307, 1.776, -2.831], [-7.692, -0.888, -2.831], [-9.23, 1.776, -2.831], [-4.615, 4.441, -2.831], [-6.153, 1.776, -2.831], [-1.538, 4.441, -2.831], [-3.077, 1.776, -2.831], [-1.538, 0.888, -2.204], [-12.307, -1.776, -2.204], [0.0, 3.553, -2.204], [-9.23, -1.776, -2.204], [-10.768, 0.888, -2.204], [-6.153, 3.553, -2.204], [-7.692, 0.888, -2.204], [-3.077, 3.553, -2.204], [-4.615, 0.888, -2.204], [-1.538, 0.888, -0.317], [-12.307, -1.776, -0.317], [0.0, 3.553, -0.317], [-9.23, -1.776, -0.317], [-10.768, 0.888, -0.317], [-6.153, 3.553, -0.317], [-7.692, 0.888, -0.317], [-3.077, 3.553, -0.317], [-4.615, 0.888, -0.317], [-12.307, 0.0, 0.314], [-9.23, 0.0, 0.314], [-10.768, 2.664, 0.314], [-6.153, 0.0, 0.314], [-7.692, 2.664, 0.314], [-3.077, 0.0, 0.314], [-4.615, 2.664, 0.314], [0.0, 0.0, 0.314], [-1.538, 2.664, 0.314], [-12.307, 0.0, 2.206], [-9.23, 0.0, 2.206], [-10.768, 2.664, 2.206], [-6.153, 0.0, 2.206], [-7.692, 2.664, 2.206], [-3.077, 0.0, 2.206], [-4.615, 2.664, 2.206], [0.0, 0.0, 2.206], [-1.538, 2.664, 2.206], [-1.538, 0.888, 2.831], [-12.307, -1.776, 2.831], [0.0, 3.553, 2.831], [-9.23, -1.776, 2.831], [-10.768, 0.888, 2.831], [-6.153, 3.553, 2.831], [-7.692, 0.888, 2.831], [-3.077, 3.553, 2.831], [-4.615, 0.888, 2.831], [-1.539, 0.884, 4.73], [-12.309, -1.779, 4.725], [-0.002, 3.548, 4.725], [-9.23, -1.779, 4.719], [-10.771, 0.885, 4.72], [-6.15, 3.55, 4.721], [-7.691, 0.887, 4.72], [-3.075, 3.547, 4.726], [-4.612, 0.884, 4.728], [-0.001, 1.773, 5.351], [-10.767, -0.891, 5.342], [-12.309, 1.772, 5.344], [-7.69, -0.891, 5.339], [-9.233, 1.773, 5.339], [-4.612, 4.435, 5.347], [-6.152, 1.774, 5.343], [-1.539, 4.433, 5.349], [-3.076, 1.772, 5.355], [-7.687, -0.892, 7.225], [-6.154, 1.774, 7.233], [-10.763, -0.892, 7.232], [-9.238, 1.772, 7.227], [-12.313, 1.769, 7.237], [-4.607, 4.431, 7.244], [-1.54, 4.429, 7.248], [-13.847, -0.893, 7.252], [-3.075, 1.772, 7.262], [-6.149, -0.006, 7.853], [-7.701, 2.659, 7.85], [-12.298, -0.009, 7.862], [-10.776, 2.661, 7.857], [-9.22, -0.003, 7.856], [-0.005, 5.319, 7.87], [-4.623, 2.656, 7.876], [-3.072, -0.009, 7.877], [-1.535, 2.658, 7.888], [-6.139, -0.014, 9.735], [-12.285, -0.015, 9.762], [-7.718, 2.655, 9.738], [-0.014, 5.309, 9.765], [-10.792, 2.658, 9.752], [-9.201, -0.005, 9.755], [-4.637, 2.65, 9.799], [-3.065, -0.014, 9.784], [-1.529, 2.654, 9.829], [-12.321, 1.758, 10.405], [-4.616, 4.445, 10.409], [-7.659, -0.91, 10.394], [-9.258, 1.775, 10.388], [-6.207, 1.739, 10.398], [-10.729, -0.896, 10.392], [-13.805, -0.929, 10.42], [-3.093, 1.757, 10.427], [-1.535, 4.44, 10.44], [-1.617, 1.703, 12.87], [-4.25, 1.663, 12.895], [-12.796, -0.945, 12.868], [-6.944, 1.717, 12.858], [-10.07, -0.997, 12.869], [-9.736, 1.676, 12.872], [-12.592, 1.726, 12.881], [-4.37, 4.343, 12.896], [-7.269, -0.95, 12.87], [-1.583, 4.39, 12.922], [-0.244, 3.081, 14.863], [-2.935, 0.307, 14.896], [-5.71, 3.042, 14.891], [-5.726, 0.369, 14.925], [-0.191, 0.408, 14.942], [-11.292, 0.351, 14.927], [-8.504, 3.021, 14.929], [-11.29, 3.009, 14.898], [-2.977, 2.975, 14.978], [-8.512, 0.355, 14.896], [-4.358, 4.345, 17.04], [-1.581, 1.686, 17.033], [-9.895, -0.993, 17.033], [-7.119, 1.699, 17.032], [-12.656, 1.701, 17.033], [-4.354, 1.676, 17.036], [-1.581, 4.353, 17.034], [-9.886, 1.67, 17.036], [-7.126, -0.962, 17.036], [-12.66, -0.965, 17.031], [-8.507, 3.017, 19.171], [-5.739, 0.354, 19.162], [-0.2, 0.345, 19.155], [-11.273, 0.35, 19.161], [-2.967, 3.031, 19.157], [-5.744, 3.02, 19.167], [-2.971, 0.364, 19.152], [-11.269, 3.013, 19.165], [-8.507, 0.352, 19.17], [-0.195, 3.01, 19.152], [-7.123, -1.008, 21.303], [-4.359, 1.718, 21.274], [-12.652, -1.014, 21.275], [-9.89, 1.707, 21.305], [-1.583, 4.354, 21.264], [-7.127, 1.658, 21.299], [-4.357, 4.388, 21.283], [-12.653, 1.645, 21.284], [-9.885, -0.961, 21.304], [-1.582, 1.689, 21.252]]}}], "notes_on_the_results": {"notes": ["the search could add or remove atoms at the chemical potentials given, as if from a reservoir, and the interface energy includes what that gained; had the two crystals been their only source, with pure elements left over, the same cells would give 1.85 J/m², or less if those elements reacted in turn"]}, "run_times": ["structure search with the learned potential PET-MAD, 2 runs (137 to 231 atoms): 747 to 993 s each on 16 vCPUs (AMD EPYC).", "r²SCAN relaxation in our DFT code (231 atoms): 269 s on 16 vCPUs (AMD EPYC).", "r²SCAN single point in our DFT code (231 atoms): 695 s on 16 vCPUs (AMD EPYC)."]}